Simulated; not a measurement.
{"formula": "La2Au2Ga3", "space_group": "C2/m", "property": "orbital make-up of the electronic states", "method": {"name": "r²SCAN, with Löwdin's projections of the states", "program": "our DFT code", "known_error": "In our tests on 61 crystals, our DFT code and VASP agreed within 0.05 eV on a centre and 1 point on a share nine times in ten, but another choice of orbitals often changes a share by 10 to 60% of itself, and typically moves a centre by 0.1 eV, or by 0.3 for an early metal's d and 0.7 for a metal's p."}, "notes": ["Our DFT code projects the states on free atoms' orbitals, made orthogonal by Löwdin's method, and our own script averages over energy, so counts and shares are approximate.", "A shell's centre is the mean energy of the middle 80% of its filled states, over all its element's atoms, and its marks are the means around their 10% and 90% points. Its count includes its share of the bonds, so a formally empty shell has one too.", "Energies are from the Fermi level, and states are counted down to −12 eV, or −17 for La 5d, Ga 4s and Ga 4p. A shell may have gaps between its marks, so its centre is a mean and needn't be a level. Weight in a distant band can pull a mark far out, and the centre too.", "Densities of states are of both spins, and are converged to about 5%, except beside narrow peaks and in dips. Those at the Fermi level are averaged over about 0.1 eV, so beside a steep edge they take in its tail.", "The rest of the states lies in shells that aren't named, such as most elements' outer s, or in no orbital, as between the atoms. Most metals' empty p shells aren't projected on, so their neighbours' counts and shares take in part of that weight.", "The d shell of La is wide enough to take in part of the neighbours' states, so its weight in the filled states and at the Fermi level can be too high.", "The f shell of La is empty in the free atom, so its count is mixed in from other states, and its weight in the filled states and at the Fermi level depends much on the projection.", "These states are calculated without spin–orbit coupling, which would split Au 5d."], "structure": {"cell": {"a": 10.737, "b": 4.602, "c": 6.69, "beta": 110.16}, "sites": [["La", "4i", 0.3478, 0, 0.2238], ["Au", "4i", 0.3456, 0, 0.7355], ["Ga", "2a", 0, 0, 0], ["Ga", "4i", 0.0917, 0, 0.4166]], "relaxed_in": "r²SCAN", "starting_structure": "a calculated one from the Alexandria database"}, "values": {"filled_shells": {"La 5d": {"electrons_per_atom": 2.2, "centre_eV": -2.32, "lower_mark_eV": -6.5, "upper_mark_eV": -0.3}, "La 4f": {"electrons_per_atom": 0.2, "centre_eV": -1.92, "lower_mark_eV": -5.3, "upper_mark_eV": -0.2}, "Au 5d": {"electrons_per_atom": 9.5, "centre_eV": -4.95, "lower_mark_eV": -5.7, "upper_mark_eV": -3.9}, "Ga 4s": {"electrons_per_atom": 1.1, "centre_eV": -6.41, "lower_mark_eV": -8.8, "upper_mark_eV": -1.9}, "Ga 4p": {"electrons_per_atom": 2.2, "centre_eV": -2.85, "lower_mark_eV": -6.8, "upper_mark_eV": -0.4}}, "states_at_the_fermi_level_per_eV_per_atom": 0.58, "mean_states_per_eV_per_atom_in_ranges_from_the_fermi_level": {"−1.5 to 0 eV": 0.59, "−0.3 to 0 eV": 0.56, "0 to 0.3 eV": 0.54, "0 to 1.5 eV": 0.47}, "shares_at_the_fermi_level_percent": {"La 5d": 40, "Ga 4p": 36, "Au 5d": 6, "La 4f": 5, "Ga 4s": 3, "the rest": 10}, "states_at_the_fermi_level_per_eV_per_atom_of_its_element": {"La 5d": 0.81, "La 4f": 0.1, "Au 5d": 0.11, "Ga 4s": 0.041, "Ga 4p": 0.49}}, "ground_state": {"method": "r²SCAN", "program": "our DFT code", "energy_above_hull_meV_per_atom": 116, "magnetic_order": "none"}, "notes_on_the_results": {"notes": ["Within 1.5 eV of the Fermi level the density of states, per eV and atom and averaged over about 0.1 eV, is highest (0.68) at −0.95 eV. It stays above half of that from −1.58 to +1.28 eV, which reaches beyond those 1.5 eV. Within 1.5 eV of the Fermi level it is lowest (0.26) at +1.40 eV."]}, "run_times": {"this_property": ["Our DFT code, r²SCAN single point with density of states (7 atoms, 486 k-points, 2,816-point k-mesh for the density of states): 23 s on 16 vCPUs (AMD EPYC)."]}}